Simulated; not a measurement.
{"formula": "C10H10Cl3MnN2O", "space_group": "P-1", "property": "electric field gradients and quadrupole couplings", "method": {"name": "r²SCAN+rVV10", "program": "dft", "known_error": "In our tests on 74 crystals, none a known magnet or with a U, 83 quadrupole couplings lay typically 10% from the measured ones, but small ones can be far off, and in four salts with nearly degenerate d orbitals Fe's Mössbauer splittings were mostly 1.6 to 3 times too large."}, "notes": ["The gradients are for atoms at rest. Vzz is the tensor's principal value of largest size. A coupling is the size of eQVzz/h, for the isotope's tabulated quadrupole moment Q (Stone, IAEA, INDC(NDS)-0833, 2021). A site's number counts its element's sites in the structure's order.", "The gradients are those of the magnetic state, whose order, uneven filling of the orbitals or slight distortion can give a site a gradient or an asymmetry that the structure's symmetry forbids. Where it makes a site's atoms differ, the largest is given. An NQR line leaves out the hyperfine field of that order, which would split it.", "Our tests had no ²H, and no ¹⁴N in a molecule. Where water or a CH₃, NH₃ or NH₄ group turns, a measured coupling is an average, and can be far smaller.", "The remaining notes are on the crystal's structure and ground state.", "Without a U, the gap in r²SCAN+rVV10 of a compound with moments on an open d shell can be several times too narrow.", "r²SCAN+rVV10 can choose the wrong magnetic order, or give one to a crystal that really has none."], "caution": "Some of these results are doubtful; see the notes after them.", "structure": {"cell": {"a": 6.508, "b": 9.802, "c": 10.033, "alpha": 83.36, "beta": 72.58, "gamma": 79.26}, "sites": [["N", "2i", 0.2333, 0.3765, 0.1775], ["N", "2i", 0.2544, 0.2272, 0.408], ["H", "2i", 0.2105, 0.3797, 0.978], ["H", "2i", 0.2251, 0.6341, 0.9274], ["H", "2i", 0.2599, 0.034, 0.514], ["H", "2i", 0.2575, 0.7687, 0.1161], ["H", "2i", 0.2719, 0.6462, 0.3434], ["H", "2i", 0.271, 0.5302, 0.5304], ["H", "2i", 0.2945, 0.1185, 0.729], ["H", "2i", 0.2938, 0.3731, 0.7376], ["H", "2i", 0.3482, 0.9392, 0.9089], ["H", "2i", 0.3332, 0.8403, 0.7996], ["Mn", "2i", 0.2106, 0.1693, 0.2285], ["C", "2i", 0.2246, 0.4434, 0.055], ["C", "2i", 0.2329, 0.5841, 0.0284], ["C", "2i", 0.2518, 0.4473, 0.2802], ["C", "2i", 0.2513, 0.6583, 0.1328], ["C", "2i", 0.2598, 0.3645, 0.4097], ["C", "2i", 0.2671, 0.1424, 0.5204], ["C", "2i", 0.2609, 0.5893, 0.26], ["C", "2i", 0.2726, 0.4198, 0.5277], ["C", "2i", 0.2844, 0.1908, 0.6405], ["C", "2i", 0.285, 0.3314, 0.6444], ["O", "2i", 0.4237, 0.858, 0.8564], ["Cl", "2i", 0.1833, 0.1315, 0.0155], ["Cl", "2i", 0.1929, 0.7522, 0.6694], ["Cl", "2i", 0.2135, 0.9473, 0.3039]], "relaxed_in": "r²SCAN+rVV10", "starting_structure": "a measured one from the Crystallography Open Database"}, "values": {"sites": {"N1": {"Vzz_1e21_V_per_m2": -4.88, "asymmetry": 0.13, "isotope": "14N", "quadrupole_coupling_size_MHz": 2.41, "highest_NQR_line_MHz": 1.89}, "N2": {"Vzz_1e21_V_per_m2": -4.77, "asymmetry": 0.15, "isotope": "14N", "quadrupole_coupling_size_MHz": 2.36, "highest_NQR_line_MHz": 1.85}, "H1": {"Vzz_1e21_V_per_m2": 2.78, "asymmetry": 0.07, "isotope": "2H", "quadrupole_coupling_size_MHz": 0.192, "highest_NQR_line_MHz": 0.147}, "H2": {"Vzz_1e21_V_per_m2": 2.74, "asymmetry": 0.05, "isotope": "2H", "quadrupole_coupling_size_MHz": 0.19, "highest_NQR_line_MHz": 0.145}, "H3": {"Vzz_1e21_V_per_m2": 2.69, "asymmetry": 0.07, "isotope": "2H", "quadrupole_coupling_size_MHz": 0.186, "highest_NQR_line_MHz": 0.143}, "H4": {"Vzz_1e21_V_per_m2": 2.79, "asymmetry": 0.03, "isotope": "2H", "quadrupole_coupling_size_MHz": 0.193, "highest_NQR_line_MHz": 0.146}, "H5": {"Vzz_1e21_V_per_m2": 2.81, "asymmetry": 0.06, "isotope": "2H", "quadrupole_coupling_size_MHz": 0.194, "highest_NQR_line_MHz": 0.148}, "H6": {"Vzz_1e21_V_per_m2": 2.73, "asymmetry": 0.07, "isotope": "2H", "quadrupole_coupling_size_MHz": 0.189, "highest_NQR_line_MHz": 0.145}, "H7": {"Vzz_1e21_V_per_m2": 2.89, "asymmetry": 0.06, "isotope": "2H", "quadrupole_coupling_size_MHz": 0.2, "highest_NQR_line_MHz": 0.153}, "H8": {"Vzz_1e21_V_per_m2": 2.88, "asymmetry": 0.03, "isotope": "2H", "quadrupole_coupling_size_MHz": 0.199, "highest_NQR_line_MHz": 0.151}, "H9": {"Vzz_1e21_V_per_m2": 3.82, "asymmetry": 0.11, "isotope": "2H", "quadrupole_coupling_size_MHz": 0.264, "highest_NQR_line_MHz": 0.206}, "H10": {"Vzz_1e21_V_per_m2": 3.47, "asymmetry": 0.13, "isotope": "2H", "quadrupole_coupling_size_MHz": 0.239, "highest_NQR_line_MHz": 0.187}, "Mn": {"Vzz_1e21_V_per_m2": -3.89, "asymmetry": 0.38, "isotope": "55Mn", "quadrupole_coupling_size_MHz": 31.1, "highest_NQR_line_MHz": 9.07}, "C1": {"Vzz_1e21_V_per_m2": -3.18, "asymmetry": 0.99}, "C2": {"Vzz_1e21_V_per_m2": 3.31, "asymmetry": 0.14}, "C3": {"Vzz_1e21_V_per_m2": -2.44, "asymmetry": 0.84}, "C4": {"Vzz_1e21_V_per_m2": 4.43, "asymmetry": 0.14}, "C5": {"Vzz_1e21_V_per_m2": -2.36, "asymmetry": 0.76}, "C6": {"Vzz_1e21_V_per_m2": 3.54, "asymmetry": 0.97}, "C7": {"Vzz_1e21_V_per_m2": 2.98, "asymmetry": 0.23}, "C8": {"Vzz_1e21_V_per_m2": 3.09, "asymmetry": 0.22}, "C9": {"Vzz_1e21_V_per_m2": 3.36, "asymmetry": 0.1}, "C10": {"Vzz_1e21_V_per_m2": 3.84, "asymmetry": 0.11}, "O": {"Vzz_1e21_V_per_m2": -14.5, "asymmetry": 0.7, "isotope": "17O", "quadrupole_coupling_size_MHz": 8.98, "highest_NQR_line_MHz": 2.5}, "Cl1": {"Vzz_1e21_V_per_m2": 13.0, "asymmetry": 0.17, "Vzz_axis": "towards a neighbouring Mn", "isotope": "35Cl", "quadrupole_coupling_size_MHz": 25.6, "highest_NQR_line_MHz": 12.9}, "Cl2": {"Vzz_1e21_V_per_m2": 5.2, "asymmetry": 0.72, "Vzz_axis": "at 71° to the line to its nearest atom, an H", "isotope": "35Cl", "quadrupole_coupling_size_MHz": 10.3, "highest_NQR_line_MHz": 5.56}, "Cl3": {"Vzz_1e21_V_per_m2": 14.7, "asymmetry": 0.05, "Vzz_axis": "towards a neighbouring Mn", "isotope": "35Cl", "quadrupole_coupling_size_MHz": 29.1, "highest_NQR_line_MHz": 14.6}}}, "ground_state": {"method": "r²SCAN+rVV10", "program": "dft", "energy_above_hull_meV_per_atom": 205, "magnetic_order": "antiferromagnetic"}, "notes_on_the_results": {"notes": ["Where the asymmetry is near 1, Vzz's sign and axis say little.", "The remaining notes are on the crystal's structure and ground state.", "Its volume ends 5% smaller than in the measured structure from which it began. The calculation leaves out thermal and zero-point expansion."]}, "run_times": {"this_property": ["r²SCAN+rVV10 single point with electric field gradients, 3 runs (108 atoms, 36 k-points, spin-polarised): 4.2 to 7.6 min each on 16 vCPUs (Intel Xeon), summing to 19 min.", "r²SCAN+rVV10 single point (108 atoms, 36 k-points, spin-polarised): 5.8 min on 16 vCPUs (Intel Xeon).", "Together these used 6.6 vCPU-hours."]}}